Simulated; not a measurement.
{"formula": "K2NaGaP2", "space_group": "Ibam", "property": "surface energy and band edges", "of": {"face": "(0 1 0)", "termination": "K, with P at 1.17 Å beneath it as cut"}, "method": {"name": "r²SCAN+rVV10 on a slab, with HSE06 for the band edges that are marked so", "program": "dft", "known_error": "In our tests on ten faces, ionisation energies were on average 0.4 eV off in HSE06 and 0.8 in r²SCAN, and up to 1.1 and 1.7 too low (MgO), and seven faces' affinities 0.3 and 0.4 eV off on average, and up to 0.9 and 1.2; the surface energy is untested."}, "notes": ["The band edges are the crystal's own, and leave out the face's states in the gap.", "The cut breaks 9.6 K–P (3.37 Å) bonds per nm², for the two new faces together.", "The slab is bare and stoichiometric. A learned potential (PET-OMat) chose its cut and starting positions, from which r²SCAN+rVV10 relaxed it, with its middle held. A reconstruction may have been missed.", "The remaining notes are on the crystal's structure and ground state.", "The gap in r²SCAN+rVV10 is typically 20 to 30% too narrow, by our tests."], "caution": "Some of these results are doubtful; see the notes after them.", "values": {"surface_energy_J_per_m2": 0.27, "ionisation_energy_eV": 2.25, "electron_affinity_eV": 0.43, "ionisation_energy_hse06_eV": 2.42, "electron_affinity_hse06_eV": 0.16, "gap_at_face_eV": 1.36, "empty_surface_states_below_conduction_bottom_eV": 0.46, "tensile_surface_stress_averaged_over_directions_N_per_m": 0.4, "outer_atoms_move_out_from_slab_middle_A": {"K": 0.01}}, "structure": {"cell": {"a": 6.54, "b": 14.387, "c": 6.35}, "sites": [["K", "8j", 0.2407, 0.1741, 0], ["Na", "4a", 0, 0, 0.25], ["Ga", "4b", 0.5, 0, 0.25], ["P", "8j", 0.2, 0.4075, 0]], "relaxed_in": "r²SCAN+rVV10", "starting_structure": "a measured one from the Crystallography Open Database", "slab": {"atoms": 36, "thickness_A": 21.6, "surface_cell": {"a": 6.35, "b": 6.54, "gamma": 90.0}}}, "ground_state": {"method": "r²SCAN+rVV10", "program": "dft", "energy_above_hull_meV_per_atom": 0, "magnetic_order": "none"}, "notes_on_the_results": {"notes": ["The lowest of the face's empty states lies only 0.89 eV under the vacuum level, and so may reach well outside the face."]}, "run_times": {"this_property": ["The learned potential PET-OMat, first guess at the structure, which DFT may not use (12 atoms): 10 s on 4 vCPUs (AMD EPYC).", "The learned potential PET-OMat, screening and relaxations of candidate slabs, 3 runs (at most 128 atoms): from 43 s (1 face) to 3.8 min (13 faces) on 16 vCPUs (AMD EPYC), summing to 5.9 min.", "r²SCAN+rVV10 relaxation in a fixed cell (24 atoms, 9 k-points, cell with vacuum, 3 steps): 15 s on 4 vCPUs (Intel Xeon 6975P-C).", "r²SCAN+rVV10 single point, 2 runs: 8 s (12 atoms, 4×4×4 k-mesh) and 33 s (24 atoms, 16 k-points, cell with vacuum) on 4 vCPUs (Intel Xeon 6975P-C).", "r²SCAN+rVV10 relaxation in a fixed cell, 5 runs (cell with vacuum): from 12 s (36 atoms, 9 k-points, 2 steps) to 28 s (60 atoms, 4 k-points, 4 steps) on 16 vCPUs (AMD EPYC), summing to 96 s.", "r²SCAN+rVV10 single point, 6 runs (cell with vacuum): from 8 s (24 atoms, 12 k-points) to 25 s (60 atoms, 9 k-points) on 16 vCPUs (AMD EPYC), summing to 93 s.", "r²SCAN+rVV10 single point, 4 runs: from 11 s (12 atoms, 54 k-points) to 22 s (24 atoms, 4 k-points, cell with vacuum) on 4 vCPUs (AMD EPYC), summing to 65 s.", "r²SCAN+rVV10 single point with band energies, 3 runs (cell with vacuum): from 32 s (36 atoms, 16 k-points, bands at 16 k-points) to 62 s (60 atoms, 9 k-points, bands at 20 k-points) on 16 vCPUs (AMD EPYC), summing to 2.2 min.", "r²SCAN+rVV10 single point with band energies (12 atoms, 32 k-points, bands at 1 k-point): 8 s on 4 vCPUs (AMD EPYC).", "HSE06 single point with band energies (12 atoms, 32 k-points, bands at 5 k-points): 15 s on 16 vCPUs (AMD EPYC).", "HSE06 single point, 3 runs (4 k-points, cell with vacuum): from 19 s (24 atoms) to 45 s (36 atoms) on 16 vCPUs (AMD EPYC), summing to 87 s.", "Together these used 3.6 vCPU-hours.", "These runs were for 3 cuts of its faces together."]}}